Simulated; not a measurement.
{"formula": "Ca4MnN4", "space_group": "P-1", "property": "relaxed structure and formation energy", "method": {"name": "r²SCAN", "program": "dft", "known_error": "On compounds other than oxides and halides in our tests, it missed measured formation enthalpies by 0.06 eV per atom and volumes by 1.6% on average. Its competing phases and elements may have used any of our builds. Put on one zero, their energies agreed within 0.13 meV per atom in nine of ten, but about one magnetic run in fifty ended in another state."}, "notes": ["A learned potential took the relaxation's first steps, and DFT finished it. No distortion of lower symmetry was looked for, except any that an order of spins or orbitals brings, so the crystal may be unstable against one.", "The hull is built from a list of measured and predicted phases of these elements, in the same method. Most of those were relaxed by a learned potential and then loosely by DFT, which in a few left the potential's cell as it was.", "In our tests the cohesive energies of 22 transition metals missed by 0.4 eV per atom on average, and a compound carries its elements' errors in proportion.", "A label such as Ca1 counts that element's sites, in the structure's order.", "The formation energy is relative to fcc Ca, antiferromagnetic δ-Mn (lower in r²SCAN than its usual form) and N₂ molecules.", "The relaxed crystal is itself among the listed phases, one from the Materials Project.", "Its gap is called direct or indirect in the zone of the magnetic cell, which is twice as large as the crystal's primitive cell and folds its bands.", "r²SCAN can choose the wrong magnetic order, or give one to a crystal that really has none."], "caution": "Some of these results are doubtful; see the notes after them.", "values": {"formation_energy_eV_per_atom": -0.961, "energy_above_hull_meV_per_atom": 73, "cohesive_energy_eV_per_atom": 4.37, "band_gap_eV": 0.34, "gap_is_direct": false, "least_direct_gap_eV": 0.35, "density_g_per_cm3": 3.36, "volume_Å3_per_atom": 14.91, "magnetic_order": "antiferromagnetic", "kind_of_order_is_decided_in_this_method": true, "net_moment_μB_per_formula_unit": 0.0, "dimensions_of_bonding": 3, "is_polar": false, "nearest_neighbours_Å": {"Mn–N": 1.87, "Ca–N": 2.35}, "neighbours": {"Ca1": "5 N at 2.40 to 2.58 Å [distorted CaN₅ trigonal bipyramid]", "Ca2": "6 N at 2.45 to 2.88 Å", "Ca3": "5 N at 2.35 to 2.55 Å [CaN₅ square pyramid]", "Ca4": "4 N at 2.38 to 2.46 Å [CaN₄, with angles of 85 to 138°]", "Mn": "4 N (1 at 1.87 and 3 at 1.89 Å) [MnN₄, with angles of 97 to 121°]", "N1, N3 and N4": "1 Mn at 1.87 to 1.89 Å and 5 Ca at 2.35 to 2.70 Å", "N2": "1 Mn at 1.89 Å and 5 Ca (4 at 2.39 to 2.53 and 1 at 2.88 Å)"}, "shortest_distances_of_other_pairs_Å": {"Ca–Mn": 3.04, "Ca–Ca": 3.09}, "lowest_mixture_of_other_formulas": [{"formula": "Ca5MnN5", "space_group": "Pbcm", "share_of_atoms": 0.611, "formation_energy_eV_per_atom": -1.027, "structure_is_by_analogy": true}, {"formula": "Ca3MnN3", "space_group": "Cmcm", "share_of_atoms": 0.389, "formation_energy_eV_per_atom": -1.044, "structure_is_from": "the Materials Project"}], "energy_above_that_mixture_meV_per_atom": 73}, "structure": {"cell": {"a": 5.951, "b": 5.924, "c": 8.658, "alpha": 71.28, "beta": 78.81, "gamma": 68.78}, "sites": [["Ca", "2i", 0.2118, 0.434, 0.3351], ["Ca", "2i", 0.2311, 0.9564, 0.118], ["Ca", "2i", 0.2716, 0.5142, 0.9299], ["Ca", "2i", 0.2739, 0.7845, 0.5233], ["Mn", "2i", 0.2769, 0.1519, 0.7471], ["N", "2i", 0.0261, 0.2943, 0.8886], ["N", "2i", 0.0795, 0.1738, 0.5931], ["N", "2i", 0.4728, 0.3612, 0.6968], ["N", "2i", 0.4937, 0.8361, 0.8472]], "relaxed_in": "r²SCAN", "before_relaxation": {"source": "a calculated one from the Materials Project", "space_group": "P-1", "cell": {"a": 5.942, "b": 5.976, "c": 8.727, "alpha": 71.64, "beta": 79.18, "gamma": 68.77}, "sites": [["Ca", "2i", 0.2093, 0.4323, 0.332], ["Ca", "2i", 0.2315, 0.9576, 0.1151], ["Ca", "2i", 0.2706, 0.5163, 0.9282], ["Ca", "2i", 0.2736, 0.7849, 0.5225], ["Mn", "2i", 0.2791, 0.1544, 0.7459], ["N", "2i", 0.03, 0.2936, 0.888], ["N", "2i", 0.0884, 0.175, 0.5896], ["N", "2i", 0.4732, 0.3615, 0.6969], ["N", "2i", 0.4866, 0.8367, 0.8483]]}}, "notes_on_the_results": {"notes": ["Through its 4 to 6 N, each Ca shares a face with 0 to 1 Ca, edges with 4 to 7 Ca and 0 to 3 Mn, and corners with 6 to 9 Ca (Ca–N–Ca 79 to 173°) and 0 to 4 Mn. Through its 4 N, Mn shares edges with 5 Ca, and corners with 10 Ca.", "Another structure of this formula, one from the Materials Project in space group Pnma, lies 7 meV per atom below the crystal. That structure has a formation energy of −0.967 eV per atom and 16.3 Å³ per atom, and is listed with 36 atoms in its primitive cell. On its own mesh of k-points, that structure's gap is 0.4 eV in r²SCAN (a full calculation may find another magnetic order, and a gap that differs by about 1 eV).", "Without a U, the gap in r²SCAN of a compound with moments on an open d shell can be several times too narrow."]}, "run_times": {"relaxation_and_ground_state": ["The learned potential PET-OMat, first guess at the structure, which DFT may not use (18 atoms): 12 s on 4 vCPUs (AMD EPYC).", "r²SCAN single point, 32 runs: from 10 s (18 atoms, 32 k-points, spin-polarised) to 67 s (36 atoms, 200 k-points, spin-polarised) on 16 vCPUs, summing to 16 min.", "r²SCAN relaxation, 2 runs (spin-polarised): 33 s (36 atoms, 45 k-points, 6 steps) and 39 s (18 atoms, 168 k-points, 7 steps) on 16 vCPUs (AMD EPYC).", "r²SCAN single point with band energies, 3 runs (36 atoms, 200 k-points, spin-polarised): from 74 s (bands at 52 k-points) to 2.3 min (bands at 170 k-points) on 16 vCPUs (AMD EPYC), summing to 4.9 min.", "Together these used 5.8 vCPU-hours."]}}